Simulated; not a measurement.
{"material": "amorphous Ta₈₄Si₁₆ oxide", "family": "optical oxide films and glasses", "design": {"base": "Ta", "second": "Si", "second_percent": 16, "third": null, "third_percent": 0, "fourth": null, "fourth_percent": 0}, "nominal_atomic_percent": {"O": 70.76, "Si": 4.68, "Ta": 24.56}, "method": "One cell of this glass, which learned potentials quenched from the melt and DFT then relaxed. One cell's values scatter about the glass's. Springs kept the hot anions from pairing. So fast a quench leaves more disorder than a real glass has, and the composition may really crystallise or unmix. VASP then calculated the cells in r²SCAN+rVV10 at one k-point, without spin. A learned potential proposes how the ions follow a strain or a field, and directions in which it slides are pinned. That can leave one cell's modulus a fifth too high. The moduli are Voigt's averages, an upper bound. Neighbours are counted within 1.32 times the cation's usual distance to its three nearest anions, and their means are over the cations. The mean bond length averages each kind of bond's median. The formation energy is from the elements' crystals and molecules, with no correction. The electrons' responses are plain r²SCAN's. The spectrum is of independent electrons on a finer mesh, with the empty bands raised by HSE06's shift. Tauc's line is fitted where α is 30,000 to 200,000 per cm, and no gap is given where it ends well below the cells' lowest transitions. The index is at 633 nm, from ε∞ in a finite field, with that spectrum's dispersion.", "check_against_measurements": {"summary": "Against measurements on dense films and bulk glasses of oxides and oxynitrides, this method's mean error, and its root-mean-square error in a change, were: density 1% low and 5% (45 cases); Young's modulus 18% low and 21% (29 cases); index 1% high and 3% (34 cases); dielectric constant κ 3% low and 37% (76 cases); Tauc gap 13% low and 23% (31 cases, and 1 with no value). Over amorphous materials of all sorts, they were 1% high and 2% for 50 bond lengths, and 1% high and 13% for 53 coordination numbers. No formation energy or thermal conductivity was compared.", "properties": {"density": {"bar": "met", "least_change_taken_as_resolved": "12%"}, "Young's modulus": {"bar": "missed, with an error in a change of 21% (23% among films), against a bar of 11% and 64% for predicting no change", "least_change_taken_as_resolved": "26%"}, "refractive index": {"bar": "missed, with an error in a change of 4.1% among films, against a bar of 3.5% and 19% for predicting no change", "least_change_taken_as_resolved": "7%"}, "dielectric constant κ": {"bar": "missed, with an error in a change of 37% (45% among films), against a bar of 15% and 90% for predicting no change", "least_change_taken_as_resolved": "57%"}, "Tauc gap": {"bar": "missed, with an error in a change of 23%, against a bar of 9% and 39% for predicting no change", "least_change_taken_as_resolved": "26%"}, "mean bond length": {"bar": "missed, with an error in a change of 2.7% among films, against a bar of 2% and 22% for predicting no change", "least_change_taken_as_resolved": "4%"}, "mean coordination number": {"bar": "missed, with an error in a change of 13% (15% among films), against a bar of 10% and 69% for predicting no change", "least_change_taken_as_resolved": "17%"}}}, "atoms_in_the_cell": {"O": 70, "Si": 5, "Ta": 24}, "density_g_per_cm3": 6.28, "youngs_modulus_gpa": 69.782, "mean_coordination": 5.069, "mean_bond_length_angstrom": 1.89, "formation_energy_ev_per_atom": -3.004, "static_dielectric_constant": 12.393, "refractive_index": 1.954, "tauc_gap_ev": 4.821, "bulk_modulus_gpa": 49.118, "shear_modulus_gpa": 27.621, "electronic_dielectric_constant": 3.674, "hse06_gap_between_levels_at_gamma_ev": 4.832, "failures": [], "structure_from_the_learned_potential": {"cubic_cell_side_angstrom": 11.397, "positions_angstrom": {"O": [[0.027, 3.699, 6.497], [7.02, 11.231, 0.567], [10.897, 8.844, 1.247], [2.258, 1.524, 10.882], [5.862, 6.346, 9.896], [7.525, 3.47, 2.645], [1.346, 7.862, 6.01], [10.576, 4.254, 9.953], [1.984, 7.494, 0.13], [1.885, 1.55, 6.842], [4.571, 1.148, 0.441], [2.227, 10.445, 7.279], [1.123, 8.575, 3.306], [1.158, 10.543, 10.134], [3.408, 4.042, 0.651], [1.265, 2.624, 1.755], [9.529, 2.596, 8.11], [9.944, 8.827, 3.861], [9.634, 1.912, 2.284], [7.206, 5.916, 1.437], [6.725, 6.937, 5.01], [6.527, 1.224, 9.81], [4.076, 4.631, 6.338], [8.055, 4.321, 9.472], [3.562, 10.96, 4.854], [8.617, 11.348, 8.673], [5.875, 8.832, 0.993], [0.415, 5.897, 4.487], [8.519, 2.012, 5.186], [4.891, 7.528, 7.158], [3.614, 8.55, 9.27], [10.504, 0.874, 6.554], [9.937, 4.191, 3.736], [5.365, 3.428, 9.016], [7.097, 9.199, 3.972], [0.266, 2.132, 4.09], [11.331, 10.886, 2.935], [3.611, 7.03, 4.828], [11.373, 0.761, 0.446], [8.816, 6.477, 3.488], [4.037, 2.61, 2.925], [7.828, 7.714, 10.819], [2.367, 6.109, 2.633], [6.182, 1.334, 3.713], [9.318, 10.482, 11.07], [4.336, 1.261, 8.105], [5.441, 10.166, 9.931], [8.262, 11.342, 2.923], [6.839, 1.877, 7.377], [0.279, 1.452, 9.233], [5.186, 4.913, 4.127], [10.716, 9.758, 7.062], [8.876, 8.0, 6.394], [10.43, 6.829, 10.926], [4.188, 1.847, 5.373], [8.199, 10.786, 6.328], [3.297, 9.945, 0.234], [7.093, 8.872, 8.231], [5.234, 10.732, 2.391], [2.796, 0.584, 2.345], [1.024, 8.193, 8.951], [9.034, 2.131, 10.658], [6.505, 5.362, 7.087], [1.001, 5.131, 0.178], [2.133, 4.03, 4.401], [8.419, 8.803, 1.554], [9.653, 8.791, 9.288], [9.855, 4.797, 0.997], [4.869, 10.404, 7.076], [4.434, 6.531, 0.628]], "Si": [[5.731, 1.882, 8.584], [11.104, 9.281, 2.796], [0.92, 0.699, 10.547], [9.335, 3.31, 9.56], [10.86, 5.306, 11.186]], "Ta": [[4.281, 0.663, 3.481], [9.512, 8.511, 11.252], [0.195, 2.012, 7.437], [8.526, 1.108, 6.882], [5.215, 9.05, 8.249], [11.358, 1.279, 2.308], [8.36, 7.93, 4.595], [7.185, 9.963, 2.251], [3.929, 3.667, 4.701], [0.199, 3.926, 4.638], [5.145, 6.22, 5.717], [6.263, 7.069, 0.337], [3.01, 2.244, 1.114], [7.954, 1.762, 3.431], [1.798, 7.113, 4.252], [3.493, 0.385, 6.614], [2.685, 5.814, 0.873], [8.682, 4.932, 2.436], [0.982, 9.07, 7.337], [8.183, 0.45, 10.504], [4.994, 10.743, 0.265], [6.422, 4.945, 8.832], [2.206, 8.926, 10.407], [8.857, 9.406, 7.735]]}}, "structure_relaxed_by_dft": {"cubic_cell_side_angstrom": 11.4, "positions_angstrom": {"O": [[0.027, 3.716, 6.508], [7.022, 11.224, 0.576], [10.905, 8.861, 1.233], [2.266, 1.522, 10.889], [5.856, 6.369, 9.902], [7.514, 3.472, 2.632], [1.355, 7.896, 6.002], [10.589, 4.247, 9.947], [1.987, 7.499, 0.155], [1.881, 1.537, 6.811], [4.582, 1.149, 0.482], [2.226, 10.456, 7.326], [1.138, 8.577, 3.281], [1.143, 10.551, 10.139], [3.426, 4.045, 0.628], [1.275, 2.644, 1.755], [9.528, 2.586, 8.106], [9.958, 8.828, 3.849], [9.651, 1.925, 2.297], [7.237, 5.918, 1.406], [6.737, 6.953, 5.025], [6.5, 1.221, 9.835], [4.083, 4.628, 6.342], [8.059, 4.321, 9.471], [3.557, 10.948, 4.863], [8.61, 11.35, 8.675], [5.875, 8.851, 0.99], [0.429, 5.907, 4.502], [8.497, 2.024, 5.185], [4.881, 7.505, 7.173], [3.608, 8.558, 9.291], [10.505, 0.871, 6.543], [9.953, 4.191, 3.735], [5.361, 3.444, 9.019], [7.114, 9.207, 3.988], [0.285, 2.134, 4.099], [11.337, 10.892, 2.941], [3.63, 7.05, 4.828], [11.374, 0.775, 0.45], [8.815, 6.465, 3.49], [4.03, 2.613, 2.924], [7.813, 7.756, 10.794], [2.38, 6.101, 2.643], [6.169, 1.334, 3.688], [9.314, 10.491, 11.073], [4.334, 1.259, 8.108], [5.454, 10.152, 9.934], [8.268, 11.351, 2.914], [6.841, 1.874, 7.395], [0.285, 1.455, 9.231], [5.204, 4.91, 4.129], [10.719, 9.788, 7.088], [8.912, 7.998, 6.399], [10.407, 6.815, 10.926], [4.205, 1.83, 5.376], [8.205, 10.783, 6.322], [3.295, 9.965, 0.225], [7.096, 8.871, 8.219], [5.226, 10.718, 2.396], [2.763, 0.591, 2.365], [1.017, 8.18, 8.967], [9.028, 2.135, 10.658], [6.513, 5.358, 7.081], [1.0, 5.134, 0.191], [2.148, 4.032, 4.421], [8.416, 8.799, 1.554], [9.659, 8.795, 9.286], [9.868, 4.774, 0.993], [4.866, 10.39, 7.083], [4.445, 6.548, 0.644]], "Si": [[5.727, 1.896, 8.598], [11.119, 9.286, 2.79], [0.917, 0.707, 10.548], [9.337, 3.309, 9.557], [10.862, 5.297, 11.186]], "Ta": [[4.272, 0.653, 3.485], [9.511, 8.519, 11.243], [0.194, 2.016, 7.427], [8.534, 1.113, 6.878], [5.213, 9.034, 8.259], [11.379, 1.284, 2.32], [8.381, 7.931, 4.6], [7.178, 9.961, 2.262], [3.947, 3.651, 4.701], [0.208, 3.938, 4.647], [5.153, 6.214, 5.716], [6.273, 7.08, 0.331], [3.021, 2.257, 1.107], [7.955, 1.767, 3.417], [1.812, 7.129, 4.253], [3.486, 0.371, 6.626], [2.691, 5.818, 0.876], [8.691, 4.925, 2.429], [0.977, 9.074, 7.358], [8.173, 0.451, 10.507], [5.001, 10.737, 0.27], [6.429, 4.961, 8.833], [2.186, 8.93, 10.421], [8.858, 9.419, 7.727]]}}, "run_times": ["melt and quench on the learned potential PET-MAD-S 1.6, 6 runs (96 to 99 atoms): 4,028 to 7,555 s each on 4 vCPUs (AMD EPYC, Intel Xeon).", "r²SCAN+rVV10 relaxation in VASP, 6 runs (96 to 99 atoms): 290 to 2,237 s each on 16 vCPUs (AMD EPYC, Intel Xeon).", "r²SCAN response to a field in VASP, 4 runs (96 to 99 atoms): 1,345 to 3,105 s each on 16 vCPUs (AMD EPYC, Intel Xeon).", "r²SCAN response to a field in VASP (again, by damped steps, as the Born charges had missed their sum rule), 3 runs (96 to 99 atoms): 4,048 to 5,493 s each on 16 vCPUs (AMD EPYC).", "r²SCAN+rVV10 force constants in VASP, 4 runs (96 to 99 atoms): 587 to 906 s each on 16 vCPUs (AMD EPYC, Intel Xeon).", "r²SCAN+rVV10 elastic constants in VASP, 5 runs (96 to 99 atoms): 754 to 1,738 s each on 16 vCPUs (AMD EPYC, Intel Xeon).", "HSE06 levels in VASP, 4 runs (96 to 99 atoms): 194 to 277 s each on 16 vCPUs (AMD EPYC, Intel Xeon).", "r²SCAN optical spectrum in VASP, 4 runs (96 to 99 atoms): 544 to 1,237 s each on 16 vCPUs (AMD EPYC, Intel Xeon).", "r²SCAN+rVV10 elastic constants in VASP, with no result: 1,776 s on 16 vCPUs (AMD EPYC)."]}